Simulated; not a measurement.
{"formula": "CsGdMnSe3", "space_group": "Cmcm", "property": "electronic permittivity and Born charges", "method": {"name": "HSE06 perturbation theory, with the ions held, on the structure from r²SCAN+rVV10, in its magnetic order and averaged over that order's domains", "program": "dft", "known_error": "In our tests of HSE06 on 15 magnetic insulators, beside four in which it gave no value or didn't finish, the electronic permittivity was typically 6% from the measured one, and no crystal's mean error was much over 10%, except in two compounds of Eu, whose values were 20 and 51% too high."}, "notes": ["The indices and the reflectance, at normal incidence, hold well below the gap and above the vibrations, and the polarisability is by Clausius and Mossotti's relation. A single permittivity is a mean over directions, and the single index and the reflectance follow from the mean electronic permittivity. The principal indices are listed lowest first, and the birefringence is their spread.", "Tensors have x along a and y in the plane of a and b, and a Born tensor is that of the atom at its site's listed position, with a row for each direction of the field. An element's sites are numbered in the structure's order.", "The structure's stability wasn't tested in HSE06.", "The remaining notes are on the crystal's structure and ground state.", "Without a U, the gap in r²SCAN+rVV10 of a compound with moments on an open d shell can be several times too narrow.", "r²SCAN+rVV10 can choose the wrong magnetic order, or give one to a crystal that really has none."], "caution": "Some of these results are doubtful; see the notes after them.", "structure": {"cell": {"a": 4.205, "b": 15.741, "c": 11.109}, "sites": [["Cs", "4c", 0, 0.2605, 0.25], ["Gd", "4a", 0, 0, 0], ["Mn", "4c", 0, 0.5404, 0.25], ["Se", "4c", 0, 0.9473, 0.25], ["Se", "8f", 0, 0.3797, 0.5571]], "relaxed_in": "r²SCAN+rVV10", "starting_structure": "a measured one from the Crystallography Open Database"}, "values": {"electronic_permittivity": 4.92, "refractive_index": 2.22, "principal_refractive_indices": [2.006, 2.307, 2.326], "birefringence": 0.32, "reflectance_below_the_gap": 0.143, "electronic_polarisability_Å3_per_formula_unit": 24.9, "electronic_permittivity_tensor": [[5.32, 0, 0], [0, 4.02, 0], [0, 0, 5.41]], "born_charges_e": [{"site": "Cs", "mean": 1.43, "tensor": [[1.13, 0, 0], [0, 1.88, 0], [0, 0, 1.27]]}, {"site": "Gd", "mean": 3.53, "tensor": [[4.43, 0, 0], [0, 1.79, 0.31], [0, 0.49, 4.38]]}, {"site": "Mn", "mean": 1.44, "tensor": [[1.71, 0, 0], [0, 0.73, 0], [0, 0, 1.87]]}, {"site": "Se1", "mean": -2.12, "tensor": [[-2.17, 0, 0], [0, -1.12, 0], [0, 0, -3.07]]}, {"site": "Se2", "mean": -2.14, "tensor": [[-2.55, 0, 0], [0, -1.64, 0.09], [0, 0.16, -2.23]]}]}, "ground_state": {"method": "r²SCAN+rVV10", "program": "dft", "energy_above_hull_meV_per_atom": 0, "magnetic_order": "antiferromagnetic"}, "notes_on_the_results": {"notes": ["Those differ slightly, which adds to the error of any difference between the runs, and can by itself fail a check.", "The field's k-mesh was a little too coarse. So HSE06's response is corrected by half of the change that PBEsol+U shows from that mesh to a converged one, since HSE06's electronic permittivity changed by about that share in our tests. Uncorrected, the mean electronic permittivity is 4.83.", "The remaining notes are on the crystal's structure and ground state.", "In its magnetic order, a distortion shifts atoms by up to 0.01 Å, which is averaged out in the structure that is given."]}, "run_times": {"this_property": ["HSE06 single point (24 atoms, 8 k-points, spin-polarised): 95 s on 16 vCPUs (AMD EPYC).", "HSE06 DFPT permittivity and Born charges with their ground state (24 atoms, 8 k-points, spin-polarised): 64 min on 32 vCPUs (AMD EPYC).", "PBEsol+U single point (24 atoms, 12 k-points, spin-polarised): 38 s on 4 vCPUs (AMD EPYC).", "PBEsol+U single point (24 atoms, 60 k-points, spin-polarised): 40 s on 16 vCPUs (AMD EPYC).", "PBEsol+U single point with band energies, 2 runs (24 atoms, 60 k-points, spin-polarised): 82 s (bands at 30 k-points) and 2.1 min (bands at 51 k-points) on 16 vCPUs (AMD EPYC).", "PBEsol+U DFPT permittivity and Born charges with their ground state (24 atoms, 8 k-points, spin-polarised): 7.6 min on 16 vCPUs (AMD EPYC).", "PBEsol+U DFPT permittivity and Born charges with their ground state (24 atoms, 24 k-points, further k-points of its own for the field's response, spin-polarised): 4.8 min on 16 vCPUs (AMD EPYC).", "Together these used 39 vCPU-hours."]}}